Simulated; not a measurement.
{"formula": "NbNi4P16", "space_group": "C2/c", "property": "vacancy", "of": {"defect": "Nb vacancy", "charge": 0}, "method": {"name": "r²SCAN supercell, relaxed in a fixed cell", "program": "dft", "known_error": "In 25 pure metals the vacancy's energy was 0.3 eV from the measured one on average and up to 1.1 eV off; no alloy or metallic compound was checked, and of magnetic compounds only two oxides, whose O vacancies were 0.3 and 0.9 eV too high."}, "notes": ["It is in a supercell of 84 atoms that repeats every 10.3 Å.", "In the compound the chemical potential of Nb is at most its element's, and wherever it is lower, the vacancy costs less by as much."], "structure": {"cell": {"a": 19.727, "b": 5.71, "c": 11.197, "beta": 100.72}, "sites": [["Nb", "4e", 0, 0.1056, 0.25], ["Ni", "8f", 0.1073, 0.4048, 0.5739], ["Ni", "8f", 0.2494, 0.0555, 0.1291], ["P", "8f", 0.0034, 0.2441, 0.6043], ["P", "8f", 0.0638, 0.2219, 0.0797], ["P", "8f", 0.0633, 0.4512, 0.3693], ["P", "8f", 0.1234, 0.0021, 0.8397], ["P", "8f", 0.1423, 0.0369, 0.5421], ["P", "8f", 0.142, 0.3691, 0.7814], ["P", "8f", 0.2126, 0.4362, 0.0535], ["P", "8f", 0.2225, 0.1629, 0.3132]], "relaxed_in": "r²SCAN", "starting_structure": "a calculated one from the Materials Project"}, "values": {"formation_energy_with_its_atom_put_in_its_element_eV": 4.16, "the_same_with_no_atom_moved_eV": 4.43, "element_as": "bcc Nb (space group Im-3m)", "change_of_net_moment_muB": 0.0}, "ground_state": {"method": "r²SCAN", "program": "dft", "energy_above_hull_meV_per_atom": 2, "magnetic_order": "none"}, "notes_on_the_results": {"notes": ["Relaxing moves the nearest atoms: 8 P by between 0.10 Å inwards and 0.03 Å outwards.", "A learned potential (PET-OMat) gave DFT its first guess, and found no other low minimum by pushing the atoms around this vacancy."]}, "run_times": {"this_property": ["The learned potential PET-OMat, relaxations of a supercell with a vacancy (83 atoms, 1 defect position): 54 s on 16 vCPUs (AMD EPYC).", "r²SCAN relaxation in a fixed cell, 2 runs (18 k-points, 5 steps): 2.2 min (83 atoms) and 2.7 min (84 atoms) on 16 vCPUs (Intel Xeon).", "r²SCAN single point, 6 runs: from 19 s (42 atoms, 36 k-points) to 7.1 min (83 atoms, 120 k-points) on 16 vCPUs (Intel Xeon), summing to 16 min.", "Together these used 5.9 vCPU-hours.", "Its runs, timed or not, include those on the perfect crystal, but not any shared ones behind its element's energy."]}}